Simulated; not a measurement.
{"formula": "Na2Pb3S4", "space_group": "C2/m", "property": "refractive index and optical absorption", "method": {"name": "r²SCAN+rVV10 by independent particles, moved to HSE06's gap, without excitons, local fields, phonons or spin–orbit coupling", "program": "dft", "known_error": "In our tests on 54 crystals with direct gaps over 1.2 eV, it missed the refractive index measured below the gap by 3% on average, while Abbe numbers were about a quarter too high, and absorption near the edge was often only half the measured."}, "notes": ["If p, d or f levels of Pb form a band edge, spin–orbit coupling mixes them, which can brighten a weak or forbidden transition, though not one that parity forbids, and can shrink the spread between polarisations.", "The onsets share the error of HSE06's gap. In our tests on 56 compounds of Tl, Pb or Bi, HSE06 without spin–orbit coupling missed the measured gap by 0.5 eV on average, and was usually too wide.", "Coordinates of k are in the reciprocal axes of the conventional cell.", "The remaining notes are on the crystal's structure and ground state.", "Without spin–orbit coupling, the gap in r²SCAN+rVV10 of a compound of Pb, Bi or Po can be far wider than the real one, as it is in PbTe and Bi₂Te₃.", "With spin–orbit coupling a gap in r²SCAN+rVV10 is usually too narrow, so it needn't be nearer the real one than the gap without."], "caution": "Some of these results are doubtful; see the notes after them.", "structure": {"cell": {"a": 13.83, "b": 4.224, "c": 10.797, "beta": 129.23}, "sites": [["Na", "4i", 0.3655, 0, 0.6401], ["Pb", "2a", 0, 0, 0], ["Pb", "4i", 0.175, 0, 0.7804], ["S", "4i", 0.245, 0, 0.3205], ["S", "4i", 0.395, 0, 0.0795]], "relaxed_in": "r²SCAN+rVV10", "starting_structure": "a calculated one from the Alexandria database"}, "values": {"refractive_index_at_long_wavelengths": 2.71, "electronic_permittivity": 7.36, "refractive_index_at_589_nm": 3.14, "refractive_index_at_589_nm_by_polarisation": {"at 57° from c": 2.91, "along b": 3.25, "at 18° from a": 3.26}, "birefringence_at_long_wavelengths": 0.257, "birefringence_at_589_nm": 0.351, "abbe_number": null, "onset_of_direct_absorption_at_1_per_μm_eV": 2.18, "onset_above_band_gap_eV": 0.15, "onset_of_direct_absorption_at_10_per_μm_eV": 2.76, "direct_absorption_at_589_nm_per_μm": 0, "efficiency_of_an_ideal_solar_cell_0.5_μm_thick_by_direct_absorption_percent": 17.6}, "ground_state": {"method": "r²SCAN+rVV10", "program": "dft", "energy_above_hull_meV_per_atom": 40, "magnetic_order": "none"}, "notes_on_the_results": {"notes": ["Every transition is moved up by 0.42 eV, which makes the least direct gap 2.12 eV, as in HSE06. The band gap in HSE06 is 2.03 eV, and without phonons nothing is absorbed between the two.", "The transition across r²SCAN+rVV10's least direct gap, at a point near k = (0, 0.27, 0.5), is weak: its Kane energy 2|p|²/m is 0.52 eV, as a mean over polarisations. The first transition at that point whose mean Kane energy is 1 eV or more lies 1.23 eV higher.", "Some polarisation reaches 1 per μm at 2.14 eV, and at 2.26 eV all of them do, a spread of 0.12 eV. The first polarisation lies at 18° from c and the last along b, 90° apart.", "Up to 9 eV, the mean ε₂, smoothed by 0.1 eV, has peaks of 15 at 4.2 eV and 3.8 at 8.3 eV.", "The mean index rises by 0.2778 from 656 to 486 nm, for an Abbe number of 7.7, which doesn't count, since the crystal absorbs at or near those wavelengths.", "Sunlight (AM1.5G) offers 13.9 mA/cm² above the band gap of 2.03 eV, of which a film 500 nm thick on a mirror, with no reflection at its front, absorbs 11.1 by direct transitions. With only the radiative loss of a perfect absorber with that gap, a film's efficiency would be 17.6%.", "Spin–orbit coupling, which is left out, narrows the least direct gap by 0.34 eV, and may move the onsets by as much. The absorption at 589 nm could then be much stronger. A solar cell's efficiency could be far from this one."]}, "run_times": {"this_property": ["HSE06 single point with band energies (9 atoms, 60 k-points, bands at 8 k-points): 16 s on 16 vCPUs (AMD EPYC 9R45).", "r²SCAN+rVV10 single point with independent-particle optics (9 atoms, 81 k-points, 87 bands, k·p interpolation between the k-points): 50 s on 4 vCPUs (Intel Xeon).", "r²SCAN+rVV10 single point with independent-particle optics (9 atoms, 81 k-points, 1 k-point for the optics, 17 empty bands): 24 s on 4 vCPUs (Intel Xeon).", "Together these used 9.2 vCPU-minutes."]}}